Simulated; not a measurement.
{"formula": "NiPd6Au2", "space_group": "Fmmm", "property": "electric field gradients and quadrupole couplings", "method": {"name": "r²SCAN", "program": "our DFT code", "known_error": "These runs use our DFT code's usual PAW data, as the ground state did."}, "notes": ["The gradients are for atoms at rest. Vzz is the tensor's principal value of largest size. A coupling is the size of eQVzz/h, for the isotope's tabulated quadrupole moment Q (Stone, IAEA, INDC(NDS)-0833, 2021). A site's number counts its element's sites in the structure's order.", "Spin–orbit coupling is left out, which can move the gradients at and beside Au. In our tests it moved some heavy elements' by next to nothing, and Bi's in Bi₂Se₃ by over half.", "The remaining notes are on the crystal's structure and ground state.", "r²SCAN can give a metal moments that are too large, or that the real one lacks, and can choose the wrong order."], "caution": "Some of these results are doubtful; see the notes after them.", "values": {"sites": {"Ni": {"Vzz_1e21_V_per_m2": 2.43, "asymmetry": 0.37, "isotope": "61Ni", "quadrupole_coupling_size_MHz": 9.5, "highest_NQR_line_MHz": 4.86}, "Pd1": {"Vzz_1e21_V_per_m2": 1.71, "asymmetry": 0.34, "isotope": "105Pd", "quadrupole_coupling_size_MHz": 27.3, "highest_NQR_line_MHz": 8.01}, "Pd2": {"Vzz_1e21_V_per_m2": 2.54, "asymmetry": 0.36, "isotope": "105Pd", "quadrupole_coupling_size_MHz": 40.5, "highest_NQR_line_MHz": 11.9}, "Au": {"Vzz_1e21_V_per_m2": -4.36, "asymmetry": 0.1, "Vzz_axis": "at 35° to its shortest bond (to Pd)", "isotope": "197Au", "quadrupole_coupling_size_MHz": 57.6, "highest_NQR_line_MHz": 28.9}}}, "structure": {"cell": {"a": 3.92, "b": 11.791, "c": 11.802}, "sites": [["Ni", "4a", 0, 0, 0], ["Pd", "8i", 0, 0, 0.3343], ["Pd", "16m", 0, 0.164, 0.167], ["Au", "8h", 0, 0.3376, 0]], "relaxed_in": "r²SCAN", "starting_structure": "a calculated one from the Alexandria database"}, "ground_state": {"method": "r²SCAN", "program": "our DFT code", "energy_above_hull_meV_per_atom": 33, "magnetic_order": "ferromagnetic", "kind_of_order_is_decided_in_this_method": false}, "notes_on_the_results": {"notes": ["The gradient at Pd1 and Pd2 is what is left of large parts that cancel. In our repeats of gradients over 0.3 × 10²¹ V/m² that passed our other checks, our DFT code's and VASP's sizes differed by over a quarter at 3 of 36 sites of Pd.", "The gradient at Au is less sure than the known error says. Those of linear gold(I) were 11 to 38% too small, and those of square-planar gold(III) up to 1.9 mm/s off, most of all where the measured one is near zero.", "The gradient at Ni is less sure than the known error says. In our repeats of gradients over 0.3 × 10²¹ V/m² that passed our other checks, our DFT code's and VASP's sizes differed by over a quarter at 17 of 48 sites of Ni, against 4% of the sites of most other elements.", "At Ni, Pd1 and Pd2, a coarser mesh of k-points may change the gradient by up to a quarter, or by 0.04 × 10²¹ V/m² where it is small.", "The gradients are those of the magnetic state, whose order, uneven filling of the orbitals or slight distortion can give a site a gradient or an asymmetry that the structure's symmetry forbids. Where it makes a site's atoms differ, the largest is given. Vzz runs from −1.66 to +2.54 at Pd2. An NQR line leaves out the hyperfine field of that order, which would split it.", "The remaining notes are on the crystal's structure and ground state.", "A distortion to a lower symmetry strains the crystal by up to 0.3% and shifts atoms by up to 0.01 Å, which is averaged out in the structure that is given."]}, "run_times": {"this_property": ["Our DFT code, r²SCAN single point with electric field gradients (18 atoms, 700 k-points, spin-polarised): 4.2 min on 60 vCPUs (Intel Xeon).", "Our DFT code, r²SCAN single point with electric field gradients on a coarser k-mesh as a check (18 atoms, 336 k-points, spin-polarised): 3.0 min on 16 vCPUs (Intel Xeon).", "Together these used 5.0 vCPU-hours."]}}